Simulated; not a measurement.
{"formula": "Sc(HCO2)3", "space_group": "R-3c", "property": "refractive index and optical absorption", "method": {"name": "r²SCAN+rVV10 by independent particles, moved to HSE06's gap, without excitons, local fields, phonons or spin–orbit coupling", "program": "dft", "known_error": "In our tests on 54 crystals with direct gaps over 1.2 eV, it missed the refractive index measured below the gap by 3% on average, while Abbe numbers were about a quarter too high, and absorption near the edge was often only half the measured."}, "notes": ["Local fields would lower the index and the absorption most for light polarised perpendicular to its chains.", "Coordinates of k are in the reciprocal axes of the conventional cell.", "The remaining notes are on the crystal's structure and ground state.", "The gap in r²SCAN+rVV10 is typically 20 to 30% too narrow, by our tests."], "values": {"refractive_index_at_long_wavelengths": 1.64, "electronic_permittivity": 2.7, "refractive_index_at_589_nm": 1.66, "refractive_index_at_589_nm_by_polarisation": {"across c": 1.57, "along c": 1.84}, "birefringence_at_long_wavelengths": 0.25, "birefringence_at_589_nm": 0.268, "abbe_number": 43, "onset_of_direct_absorption_at_1_per_μm_eV": 5.81, "onset_above_band_gap_eV": 0.26, "onset_of_direct_absorption_at_10_per_μm_eV": 6.08, "direct_absorption_at_589_nm_per_μm": 0, "efficiency_of_an_ideal_solar_cell_0.5_μm_thick_by_direct_absorption_percent": 0.0}, "structure": {"cell": {"a": 10.343, "c": 9.05}, "sites": [["Sc", "6b", 0, 0, 0], ["H", "18e", 0.3283, 0, 0.25], ["C", "18e", 0.2223, 0, 0.25], ["O", "36f", 0.0183, 0.1759, 0.372]], "relaxed_in": "r²SCAN+rVV10", "starting_structure": "a measured one from the Crystallography Open Database"}, "ground_state": {"method": "r²SCAN+rVV10", "program": "dft", "energy_above_hull_meV_per_atom": 123, "magnetic_order": "none"}, "notes_on_the_results": {"notes": ["Every transition is moved up by 1.36 eV, which makes the least direct gap 5.56 eV, as in HSE06. That is also its band gap, to within 0.02 eV.", "The transition across r²SCAN+rVV10's least direct gap, at the zone-boundary point k = (0.5, 0.5, 0), is forbidden or nearly so: its Kane energy 2|p|²/m is under 0.01 eV. The first transition at that point whose mean Kane energy is 1 eV or more lies 1.12 eV higher.", "The polarisations' onsets lie close together: their spread, from where one reaches 1 per μm to where all do, is 0.07 eV.", "Up to 13 eV, the mean ε₂, smoothed, has peaks of 0.68 at 6.2 eV, 3.1 at 7.0 eV, 2.8 at 9.1 eV and 1.2 at 12.2 eV.", "The onsets share the error of HSE06's gap. In our tests on crystals other than halides to which it gave 4 to 6 eV, HSE06 missed 14 measured band gaps by 0.4 eV on average, nearly always too narrow, and 28 edges of absorption by as much, either way.", "The remaining notes are on the crystal's structure and ground state.", "Its volume ends 6% smaller than in the measured structure from which it began. The calculation leaves out thermal and zero-point expansion."]}, "run_times": {"this_property": ["HSE06 single point with band energies (26 atoms, 3×3×3 k-mesh, bands at 4 k-points): 18 s on 16 vCPUs (AMD EPYC).", "r²SCAN+rVV10 single point with independent-particle optics, 2 runs (26 atoms, 80 k-points): 24 s (1 k-point for the optics, 51 empty bands) and 5.0 min (77 empty bands) on 4 vCPUs (AMD EPYC).", "Together these used 27 vCPU-minutes."]}}